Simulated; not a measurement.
{"formula": "Ni5Zn2AlB2", "space_group": "P4/mbm", "property": "Bader charges", "method": {"name": "r²SCAN, with Bader's analysis of the density", "program": "our DFT code", "known_error": "In our tests on over 100 crystals, our DFT code's and VASP's mean charges of an element differed by 0.01 e in the median, and by about 0.3 e at most, in perchlorates, where our DFT code's match a calculation with all the electrons."}, "notes": ["Sites are numbered by element in the order of the structure's list, and are given only where an element's atoms differ by 0.05 e or more.", "A Bader charge is not an oxidation state: in a salt it's usually smaller, and in an alloy it also counts how the atoms share the space.", "Our own script averages the atoms' charges, and gives any maximum of the density on a bond between two like atoms of a non-metal or metalloid to those atoms.", "Electrons between the atoms, as in an electride, count as an atom's unless the density has a maximum there."], "structure": {"cell": {"a": 8.636, "c": 2.794}, "sites": [["Ni", "2c", 0, 0.5, 0.5], ["Ni", "8j", 0.0666, 0.2217, 0.5], ["Zn", "4g", 0.1794, 0.6794, 0], ["Al", "2a", 0, 0, 0], ["B", "4g", 0.3771, 0.8771, 0]], "relaxed_in": "r²SCAN", "starting_structure": "a calculated one from the Alexandria database"}, "values": {"mean_charges_e": {"Ni": -0.47, "Zn": 0.54, "Al": 1.78, "B": -0.26}, "charges_of_unlike_sites_e": {"Ni1": -0.07, "Ni2": -0.57}, "mean_basin_volumes_Å3": {"Ni": 12.3, "Zn": 10.9, "Al": 6.2, "B": 7.3}}, "ground_state": {"method": "r²SCAN", "program": "our DFT code", "energy_above_hull_meV_per_atom": 72, "magnetic_order": "none"}, "run_times": {"this_property": ["Our DFT code, r²SCAN single point with Bader charges (20 atoms, 384 k-points): 3.6 min on 4 vCPUs (Intel Xeon)."]}}